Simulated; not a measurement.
{"property": "XPS core-level shifts at a defect", "host": "zinc-blende GaAs", "formula": "GaAs", "space_group": "F-43m", "defect": "Mg on a site of Ga next to a vacancy of Ga", "symbol": "Mg_Ga–v_Ga(-2)", "charge": -2, "series": ["Core-level shifts of Mg in zinc-blende GaAs"], "method": "Every value is calculated by DFT, and not measured, in the plane-wave PAW program VASP 6.6.1. The cell has 216 sites, on a lattice from r²SCAN in our DFT code, with one mean-value k-point, a cutoff of 410 eV, a finer grid for the density than usual and the PAW files As_GW, Ga_GW and Mg_GW. The start is the lowest state of this charge in an earlier search of many sites, shapes and spins, in r²SCAN and HSE06. Its relaxation is in the meta-GGA r²SCAN, as a closed shell. That state's bonds, charges and core levels are used to choose at most three atoms, within 5.5 Å of the defect. On that structure, r²SCAN, the screened hybrid HSE06 and the GGA PBEsol give each one's binding energy as the difference of two total energies (ΔSCF), without and with a whole core hole. Its electron leaves the cell, the valence electrons relax, and the atoms and the other core electrons are held. The hole has no spin, and there is no spin–orbit coupling. Such an energy holds a constant of the PAW file, so only its shift is given, from a reference in the same supercell. Our own code aligns each cell with the perfect one by its far atoms' core levels, and takes out the potential of a charged defect's images, as Kumagai and Oba's point charges (Phys. Rev. B 89, 195205) in the crystal's calculated static permittivity. Bader charges are from critic2, with the smooth valence density summed in the whole density's basins, so they can differ from all-electron ones. The warm-ups start from neutral atoms' density, which in a charged cell draws a harmless warning from VASP's mixer (BRMIX).", "definitions": "A positive shift is to a higher binding energy. It's that between two peaks of one sample, with one Fermi level, in the limit of few defects. A defect that moves the Fermi level also moves all the peaks together, which isn't counted. A charged defect's own potential is counted, with no screening by free carriers or by a nearby defect of the other sign. The initial-state part is from the Kohn–Sham core level in the ground state, and the screening part is the rest, which is negative where the electrons screen the hole better than at the reference. The final state is the one that an SCF with a closed shell reached, and there are no satellites, widths or intensities. Few atoms lie beside a dilute defect, so a shift doesn't show that its peak could be seen. A small v is a vacancy.", "lab_check": "This method missed its lab check, whose mark was a mean miss of 25%. On 36 shifts of a host's atom with one or two known bonds changed, r²SCAN's mean miss was 0.63 eV, or 56% of the measured shifts' mean size (59% in HSE06 and 52% in PBEsol). Of the 34 that were measured at 0.3 eV or more, it gave 33 the right sign and 1 almost no shift, but it gave the smaller shift of Si–H in silicon the wrong sign. All are lines of O, C, Si, Ge or As, so no metal's line was checked, and none was measured at a lone defect in a bulk crystal. They are of the same bond at a surface, at an interface or in a film, where its strain, screening and charge differ. Our shift was too large in 13 of the 14 where our defect was charged (mostly O–H), and too small in 15 of the 22 where it was neutral. On 6 shifts between two forms of a guest, mostly in heavily doped or implanted samples, r²SCAN's mean miss was 2.55 eV (89%), with every sign right. Most of that miss is from two shifts in SiO₂ between forms of opposite charge, which it made about 2.5 times too large.", "known_error": "In our tests in r²SCAN, a cell about twice as large moved 35 shifts at 16 charged defects by a mean 0.02 eV (1.5% of their mean size) and at most 0.08, and 12 shifts at 6 neutral ones by a mean 0.04 eV (6%) and at most 0.15, at a deep defect in silicon. A cutoff of 600 eV with harder PAW files for the light elements moved 20 shifts by a mean 0.01 eV (0.7%). Like atoms' core levels in the perfect cells differ by up to 0.04 eV, and mostly by under 0.01, so a shift of under 0.1 eV means little. Searching 61 defects again, with three times the random moves, found a lower state at 7 of their 183 stable charges (4%).", "notes": ["With one k-point, atoms that should be alike beside a deep defect in silicon can differ in their places and shifts, and the most shifted of them is the one given. This host's narrow gap probably gives it the same error.", "In our test on one pair of gas molecules, the frozen core of this PAW file for Mg made the Mg 2p shift 13% larger than all-electron ΔSCF's in PySCF.", "This PAW file for As freezes the shallow 3d shell that holds the hole, which can put its shifts off, above all beside O or F. "], "lines": [{"line": "Mg 2p", "atom": "Mg1", "which": "the defect's own Mg", "neighbours_in_r²SCAN": "4 As at 2.55 to 2.73 Å", "Bader_charge_in_r²SCAN_e": 1.53, "against": "the line of Mg_Ga(-1) in the same crystal", "note": "With the hole the lowest empty level lies only 0.17 eV in PBEsol above the highest filled one, at this k-point, and the far atoms feel only part of the charge that they do of a hole in the perfect crystal (58% in PBEsol). So some charge may have fallen towards that hole, or another final state may lie close by, and this shift is less sure.", "shift_eV": {"r²SCAN": 0.41, "HSE06": 0.47, "PBEsol": 0.35}, "agreement_between_methods": "The three methods agree on the sign. They span 0.12 eV, or 29% of their mean size.", "parts_in_r²SCAN_eV": {"initial_state": 0.52, "screening": -0.11}, "alignment_and_images_included_in_r²SCAN_eV": -0.21, "reference_sites_in_r²SCAN": [{"neighbours": "4 As at 2.54 Å", "Bader_charge_e": 1.53}]}, {"line": "As 3d", "atom": "As2", "which": "the As whose bonds the defect changes most, or one of several such, which is on or near a site of its own, 1.9 Å from the nearest part of the defect", "neighbours_in_r²SCAN": "2 Ga at 2.47 Å, 1 Mg at 2.73 Å and 1 As at 2.82 Å", "Bader_charge_in_r²SCAN_e": -0.62, "against": "the line of As in the perfect crystal", "no_value": {"r²SCAN": "With the core hole, the far atoms feel about half of the usual charge or less, by a rough test of ours. So unless a filled defect level is only polarised, the valence band may have given the defect much of an electron, leaving a hole spread over the cell, whose energy this cell can't give."}}, {"line": "As 3d", "atom": "As5", "which": "of the As at and around the defect, the one with the largest initial-state shift, which is on or near a site of its own, 2.3 Å from the nearest part of the defect", "neighbours_in_r²SCAN": "3 Ga at 2.41 to 2.43 Å", "Bader_charge_in_r²SCAN_e": -0.57, "against": "the line of As in the perfect crystal", "shift_eV": {"r²SCAN": -1.18, "HSE06": -1.2, "PBEsol": -1.08}, "agreement_between_methods": "The three methods agree on the sign. They span 0.12 eV, or 10% of their mean size.", "parts_in_r²SCAN_eV": {"initial_state": -1.16, "screening": -0.02}, "alignment_and_images_included_in_r²SCAN_eV": -0.39, "reference_sites_in_r²SCAN": [{"neighbours": "4 Ga at 2.45 Å", "Bader_charge_e": -0.67}]}], "structure_in_r²SCAN": {"shape": "One Mg lies 0.39 Å from a 4-fold site of Ga, with 4 As at 2.55 to 2.73 Å. A 4-fold site of Ga is empty, 3.62 Å from the Mg. Of the host's other atoms, these have drawn together: As–As from 4.01 to 2.82 Å.", "largest_force_eV_per_Å": 0.03, "triplet_above_the_closed_shell_at_this_structure_and_k_point_eV": 0.44, "nearest_and_most_shifted_atoms": {"columns": "atom, x, y and z (Å from the defect's middle), Bader charge (e), and initial-state shift (eV; As 3d, Ga 2p and Mg 2p) from its own site in the perfect crystal, or for one of the defect's own atoms from its reference. The initial-state shifts of Ga are rough here, with the d shell frozen, which has moved them by up to 0.6 eV, or more than their size", "rows": ["Mg1 0.008 1.278 1.280 +1.53 +0.52", "As2 1.399 -0.377 -0.389 -0.62 -0.26", "As3 1.459 -2.369 -2.377 -0.41 +0.17", "As4 -1.311 0.015 -2.566 -0.57 -1.15", "As5 -1.328 -2.568 0.018 -0.57 -1.16", "As6 -1.461 0.045 2.957 -0.95 -0.95", "As7 -1.457 2.962 0.050 -0.95 -0.96", "As8 1.386 2.884 2.881 -0.89 -0.69", "Ga9 -0.056 -3.916 -3.918 +0.64 +0.12", "Ga10 2.811 -1.334 1.402 +0.61 -0.45", "Ga11 2.816 1.405 -1.344 +0.61 -0.45", "Ga12 -2.811 1.520 -1.386 +0.64 -0.74", "Ga13 -2.822 -1.394 1.528 +0.64 -0.76", "Ga14 -0.116 1.505 -4.052 +0.63 -0.65", "Ga15 -0.123 -4.051 1.504 +0.63 -0.64", "Ga16 -2.822 -1.160 -4.033 +0.63 -0.64"]}, "references": {"Mg_Ga(-1)": "One Mg lies on a 4-fold site of Ga, with 4 As at 2.54 Å."}, "primitive_cell_Å": ["2.8340 -2.8341 0.0000", "-2.8340 0.0000 -2.8340", "2.8340 2.8341 0.0000"], "supercell_matrix": [[3, 6, 3], [3, 0, 3], [3, 0, -3]], "nearest_image_Å": 17}, "run_times": ["r²SCAN relaxation in VASP, with core levels and a triplet's single point, 2 runs (215 to 216 atoms): 1,041 to 1,577 s each on 16 vCPUs (AMD EPYC).", "r²SCAN relaxation of the perfect cell in VASP, with core levels (216 atoms): 655 s on 16 vCPUs (AMD EPYC).", "r²SCAN single point in VASP, and its Bader charges in critic2, 3 runs (215 to 216 atoms): 780 to 1,011 s each on 16 vCPUs (AMD EPYC, Intel Xeon).", "r²SCAN single points without a core hole and with each, in VASP, from a semilocal warm-up, 3 runs (215 to 216 atoms): 1,392 to 2,208 s each on 16 vCPUs (AMD EPYC, Intel Xeon).", "HSE06 single point without a core hole, in VASP, from a semilocal warm-up, 3 runs (215 to 216 atoms): 1,531 to 2,349 s each on 16 vCPUs (AMD EPYC).", "HSE06 single point with a core hole, in VASP, from a semilocal warm-up, 4 runs (215 to 216 atoms): 2,173 to 3,183 s each on 16 vCPUs (AMD EPYC, Intel Xeon).", "PBEsol single points without a core hole and with each, in VASP, from a semilocal warm-up, 3 runs (215 to 216 atoms): 564 to 862 s each on 16 vCPUs (AMD EPYC).", "PBEsol single point without a core hole, in VASP, from a semilocal warm-up (216 atoms): 140 s on 16 vCPUs (Intel Xeon)."]}